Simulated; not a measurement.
{"formula": "Pb(SCN)2", "space_group": "C2/c", "property": "refractive index and optical absorption", "method": {"name": "r²SCAN with spin–orbit coupling, by independent particles, with the shift that would give HSE06's gap without the coupling, and without excitons, local fields or phonons", "program": "dft", "known_error": "In our tests it missed 15 measured gaps of compounds of Tl, Pb or Bi by 0.4 eV on average, mostly too low, and eight refractive indices were 4% too high."}, "notes": ["Each transition is smeared by 0.1 eV, which limits how well an onset is placed.", "Local fields would lower the index and the absorption most for light polarised perpendicular to its chains.", "The remaining notes are on the crystal's structure and ground state.", "The gap in r²SCAN+rVV10 is typically 20 to 30% too narrow, by our tests.", "With spin–orbit coupling a gap in r²SCAN+rVV10 is usually too narrow, so it needn't be nearer the real one than the gap without."], "values": {"refractive_index_at_long_wavelengths": 2.37, "electronic_permittivity": 5.63, "refractive_index_at_589_nm": 2.56, "refractive_index_at_589_nm_by_polarisation": {"at 19° from c": 2.04, "at 17° from a": 2.7, "along b": 2.86}, "birefringence_at_long_wavelengths": 0.674, "birefringence_at_589_nm": 0.816, "abbe_number": 8.7, "onset_of_direct_absorption_at_1_per_μm_eV": 3.08, "onset_above_band_gap_eV": 0.1, "onset_of_direct_absorption_at_10_per_μm_eV": 3.27, "direct_absorption_at_589_nm_per_μm": 0, "efficiency_of_an_ideal_solar_cell_0.5_μm_thick_by_direct_absorption_percent": 3.5}, "structure": {"cell": {"a": 9.692, "b": 6.537, "c": 8.105, "beta": 91.86}, "sites": [["Pb", "4e", 0, 0.0987, 0.25], ["C", "8f", 0.1191, 0.3643, 0.8973], ["N", "8f", 0.0568, 0.2215, 0.9438], ["S", "8f", 0.2063, 0.4422, 0.3309]], "relaxed_in": "r²SCAN+rVV10", "starting_structure": "a measured one from the Crystallography Open Database"}, "ground_state": {"method": "r²SCAN+rVV10", "program": "dft", "energy_above_hull_meV_per_atom": 250, "magnetic_order": "none"}, "notes_on_the_results": {"notes": ["Every transition is moved up by 0.53 eV, which without the coupling would make the least direct gap 3.53 eV, as in HSE06. The coupling narrows r²SCAN's least direct gap by 0.44 eV, to 2.56 eV, which the shift makes 3.08 eV. It narrows r²SCAN's band gap by 0.42 eV, and the same change turns the 3.40 eV in HSE06 into 2.99 eV.", "Some polarisation reaches 1 per μm at 3.08 eV, and at 3.22 eV all of them do, a spread of 0.13 eV. The first polarisation lies nearly perpendicular to the bc plane and the last along c, 89° apart.", "Up to 10 eV, the mean ε₂, smoothed by 0.1 eV, has a peak of 8.0 at 5.2 eV.", "Sunlight (AM1.5G) offers 1.9 mA/cm² above the band gap of 2.99 eV, of which a film 500 nm thick on a mirror, with no reflection at its front, absorbs 1.4 by direct transitions. With only the radiative loss of a perfect absorber with that gap, a film's efficiency would be 3.5%.", "Without the coupling, by the same functional and shift, absorption would reach 1 per μm at 3.53 eV, which is 0.13 eV above its band gap of 3.40 eV; the spread between polarisations would be 0.19 eV; the index at 589 nm would be 2.46; the Abbe number would be 12.0; a film's efficiency would be 1.1%."]}, "run_times": {"this_property": ["r²SCAN single point, 2 runs (14 atoms): 9 s (48 k-points) and 15 s (144 k-points) on 4 vCPUs (AMD EPYC).", "r²SCAN single point with band energies, 2 runs (14 atoms, 48 k-points): 8 s (bands at 88 k-points) and 8 s (bands at 53 k-points) on 16 vCPUs (AMD EPYC).", "r²SCAN single point with band energies, 2 runs (14 atoms, 48 k-points, bands at 30 k-points): 9 to 13 s each on 4 vCPUs (AMD EPYC).", "HSE06 single point with band energies (14 atoms, 48 k-points, bands at 5 k-points): 17 s on 16 vCPUs (AMD EPYC).", "r²SCAN+SOC single point with band energies (14 atoms, 48 k-points, with a search for the band edges over many further k-points): 11 s on 16 vCPUs (AMD EPYC).", "r²SCAN+SOC single point with independent-particle optics (14 atoms, 64 k-points, 1,728-point k-mesh for the optics, 190 bands): 6.9 min on 16 vCPUs (AMD EPYC).", "r²SCAN single point with independent-particle optics (14 atoms, 64 k-points, 1,728-point k-mesh for the optics, 95 bands): 48 s on 16 vCPUs (AMD EPYC).", "r²SCAN single point with independent-particle optics (14 atoms, 72 k-points, 36-point k-mesh for the optics, 95 bands, k·p interpolation between the k-points): 36 s on 4 vCPUs (AMD EPYC).", "Together these used 2.3 vCPU-hours."]}}